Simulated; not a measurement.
{"formula": "Pb2CrCl6", "space_group": "P2_1/c", "property": "altermagnetism and spin splitting", "method": {"name": "r²SCAN+U+rVV10 (U = 1 eV on Cr)", "program": "dft", "known_error": "Its classing of a given order agreed with a second analysis for all 137 antiferromagnets in our tests, so it is as sure as the calculated order and structure."}, "notes": ["The values leave out spin–orbit coupling.", "The remaining notes are on the crystal's structure and ground state.", "In our tests on five chlorides and bromides, the gap in r²SCAN with a U was up to 1.5 eV too narrow.", "With spin–orbit coupling a gap in r²SCAN+U+rVV10 is usually too narrow, so it needn't be nearer the real one than the gap without.", "r²SCAN+U+rVV10 can choose the wrong magnetic order, or give one to a crystal that really has none."], "caution": "Some of these results are doubtful; see the notes after them.", "values": {"is_altermagnet": false, "largest_spin_moment_within_a_sphere_μB": 3.45, "best_other_order_less_best_altermagnet_meV_per_magnetic_atom": -0.5}, "structure": {"cell": {"a": 6.801, "b": 5.078, "c": 14.173, "beta": 116.27}, "sites": [["Pb", "4e", 0.3275, 0.1762, 0.8276], ["Cr", "2a", 0, 0, 0], ["Cl", "4e", 0.0831, 0.7481, 0.3767], ["Cl", "4e", 0.2806, 0.753, 0.1943], ["Cl", "4e", 0.3419, 0.2249, 0.0441]], "relaxed_in": "r²SCAN+U+rVV10 (U = 1 eV on Cr)", "starting_structure": "a calculated one from the Alexandria database"}, "ground_state": {"method": "r²SCAN+U+rVV10", "program": "dft", "energy_above_hull_meV_per_atom": 33, "magnetic_order": "antiferromagnetic"}, "notes_on_the_results": {"notes": ["In the calculated order, spins are parallel out to 5.08 Å, and opposed in all of the Cr–Cr pairs at 6.80 Å and in none at 7.53 Å. The real crystal's pattern can be another.", "It isn't an altermagnet, since a translation takes one spin's atoms to the other's, which makes the two spins' bands the same at every k-point. Of the orders that were searched, the best altermagnet lies within 0.5 meV per Cr of it, which is too close to rank. That compares the best order of each sort on the structure and k-points of the search's rougher runs, and so leaves out what each gains by relaxing.", "The remaining notes are on the crystal's structure and ground state.", "The crystal's relaxation moved far from the starting structure.", "The ground state's band edges weren't searched for again with spin–orbit coupling, so its gap with that may be too wide."]}}